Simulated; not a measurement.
{"formula": "Sc2FeGa3", "space_group": "P6_3/mmc", "property": "magnetic ground state among collinear orders", "method": {"name": "r²SCAN", "program": "dft", "known_error": "On metals of V to Ni other than oxides and halides in our tests, it told rightly whether a magnet has a net moment or is an antiferromagnet in 82 of 96, made strong magnets' net moments 14% too large on average, and gave moments to 13 of 22 that have no magnetic order. Its competing phases and elements may have used any of our builds. Put on one zero, their energies agreed within 0.13 meV per atom in nine of ten, but about one magnetic run in fifty ended in another state."}, "notes": ["The moments are spins alone, and a site's is that within a sphere whose radius is about 0.4 of its atom's shortest bond.", "r²SCAN puts the magnetic metals Cr, Fe and Co too low in energy beside many of their compounds, so one that has been made can seem unstable, most of all where that element is among its competing phases.", "Plain r²SCAN's moments in the antiferromagnetic metals that we tested were about right where the measured ones are large, but 1 to 2 μB too high where those are about 2 μB or less. Plain r²SCAN also gives moments, small or large, to many metals that have no magnetic order."], "caution": "Some of these results are doubtful; see the notes after them.", "structure": {"cell": {"a": 5.259, "c": 8.262}, "sites": [["Sc", "4f", "1/3", "2/3", 0.0558], ["Fe", "2a", 0, 0, 0], ["Ga", "6h", 0.8326, 0.6652, 0.25]], "relaxed_in": "r²SCAN", "starting_structure": "a calculated one from the Alexandria database"}, "values": {"magnetic_order": "antiferromagnetic", "kind_of_order_is_decided_in_this_method": true, "net_moment_μB_per_formula_unit": 0.0, "site_moments_μB": {"Sc": [0.12, -0.12], "Fe": [2.54, -2.54]}, "list_of_orders": [{"order": "the ground state's order (spins opposed in all of the Fe–Fe pairs at 4.15 Å and 2/3 at 5.24 Å)", "energy_meV_per_magnetic_atom": -29}, {"order": "spins opposed in half of the Fe–Fe pairs at 4.15 Å and none at 5.24 Å", "energy_meV_per_magnetic_atom": -9.7}, {"order": "spins opposed in all of the Fe–Fe pairs at 4.15 Å and none at 5.24 Å", "energy_meV_per_magnetic_atom": -9.4}, {"order": "spins opposed in none of the Fe–Fe pairs at 4.15 Å and 2/3 at 5.24 Å", "energy_meV_per_magnetic_atom": -2.8}, {"order": "parallel spins", "energy_meV_per_magnetic_atom": 0}]}, "ground_state": {"method": "r²SCAN", "program": "dft", "energy_above_hull_meV_per_atom": 42}, "notes_on_the_results": {"notes": ["By their coarse meshes of k-points, the list's energies can be several meV off.", "Spins are opposed in all of the Fe–Fe pairs at 4.13 Å and in 2/3 at 5.26 Å. The spins form alternating (102) layers, 3.1 Å apart.", "This is the lowest state found from 13 collinear starts. The list's distances and energies, per Fe, are from rougher runs with fewer k-points, on the structure relaxed from parallel spins. With the two compared states relaxed and with the full k-points, this state lies 43 meV per Fe below parallel spins. The list leaves out further states, from +1.7 up.", "In its magnetic order, a distortion strains the crystal by up to 0.6% and shifts atoms by up to 0.02 Å, which is averaged out in the structure that is given."]}}